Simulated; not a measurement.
{"material": "NiAs on GaN(10-10)", "family": "contacts to nitride semiconductors", "design": {"semiconductor": "GaN", "face": "(10-10)", "contact": "NiAs"}, "name": "NiAs on GaN(10-10)", "semiconductor": "GaN", "semiconductor_face": "(10-10)", "contact": "NiAs", "contact_structure": "NiAs type", "contact_space_group": "P6_3/mmc", "spin": "none, so any magnetic order is left out", "terminating_element": null, "segregated_element": null, "method": "Periodic cells of alternating semiconductor and contact, each with two interfaces and its own orientation of the contact, which takes the strain. The learned potential PET-MAD chose each cell's endings and arrangement. Our DFT code then relaxed all but the semiconductor's middle in r²SCAN (PAW, 480 eV). A barrier joins r²SCAN's Fermi level to the bulk's HSE06 band edges through the electrostatic potential in that middle, with spin–orbit coupling in the valence edge. It and the interface energy are means of the cell's two interfaces. The interface energy is against the bulk semiconductor and the strained contact, whose strain energy is the learned potential's, at the chemical potentials given, which are in the middle of any range that is left free, and against the pure element for any added atoms. That with no reservoir has each cell at the potentials that favour it least, of those that the two crystals allow. A relaxation has settled once its forces are under 0.12 eV/Å and the next step promises under 0.03 eV, or once they are under 0.35 eV/Å and two steps have gained under 0.03 eV.", "check_against_measurements": {"summary": "This method failed its comparison with measurements on such contacts. Against published electron barriers of 13 contacts on GaN and AlN, it was 1.16 eV off (root mean square), though studies of n-type and p-type layers differ by more than that among themselves. Within one study, the difference between two contacts was 1.00 eV off, which is worse than the 0.42 eV of predicting none. AlGaN₂, BN, most compounds and interface energies are unchecked. That comparison came before the search was made to favour stoichiometric faces, and a rerun of most of its cases was still worse than predicting none. The calculated gaps of GaN and AlN are 3.15 and 5.61 eV, against a measured 3.43 (Liu et al., MRS Proceedings) and 6.02 (Physical Review B 82, 075208, 2010). So these values are this method's, and aren't known to be a real contact's.", "properties": {}}, "notes": ["with one cell, the barrier is that of the arrangement found, and another search could give a different one", "arsenic's chemical potential is against its layers as r²SCAN relaxed them, which lie much further apart than in grey arsenic", "every interface is clean and at 0 K; the search lets the outer 3 to 4 Å of each crystal mix, which for a reactive metal can take up most or all of the contact, as that may be only 11 Å thick", "the search is short and can miss the lowest arrangement, and the barriers have no image lowering or band bending", "the k-mesh is shifted to leave out the zone's centre, so states at a band's very edge aren't sampled; a negative barrier means that the Fermi level lies in the band, and its size is rough", "VASP supplied the band edges' small steps from the k-mesh to the true extrema, and the spin–orbit shift", "in choosing the cells, any more or less N than a stoichiometric face has was priced at whichever end of the semiconductor's range of chemical potentials favours it least"], "electron_barrier_eV": 0.92, "hole_barrier_eV": 2.23, "hse06_band_gap_eV": 3.15, "interface_energy_J_per_m2": 1.6, "interface_energy_with_no_reservoir_J_per_m2": 1.67, "values_are": "means over the cells", "cells_without_a_result": 0, "barrier_standard_error_eV": 0.27, "barrier_standard_error_is": "from the 0.27 eV by which such a contact's cells usually scatter", "chemical_potentials_against_the_elements_eV": {"Ga": -0.65, "N": -0.65, "Ni": -0.29, "As": -0.29}, "cells": [{"contact_face": "(0001)", "contact_strains_percent": [2.2, -3.9], "area_angstrom2": 33.1, "formula": "As18Ga32N32Ni19", "electron_barrier_eV": 0.92, "hole_barrier_eV": 2.23, "interface_energy_J_per_m2": 1.6, "k_mesh": [6, 6, 1], "largest_force_eV_per_angstrom": 0.07, "relaxation_settled": true, "thickest_mixed_layer_angstrom": 0.0, "contact_atoms": 37, "contact_atoms_over_3.6_angstrom_from_the_semiconductors": 27, "structure_from_the_learned_potential": {"lattice_angstrom": [[3.188, 5.194, 0.0], [-3.188, 5.194, 0.0], [-0.19, -0.857, 38.437]], "species": ["Ni", "Ni", "Ni", "As", "As", "As", "Ni", "Ni", "N", "Ga", "N", "Ga", "N", "N", "Ga", "Ga", "Ga", "N", "N", "Ga", "N", "N", "Ga", "Ga", "Ga", "N", "Ga", "N", "Ga", "N", "Ga", "N", "Ga", "N", "Ga", "N", "Ga", "N", "Ga", "N", "Ga", "N", "Ga", "N", "Ga", "N", "Ga", "N", "Ga", "N", "Ga", "N", "Ga", "N", "Ga", "N", "Ga", "Ga", "N", "N", "Ga", "N", "N", "Ga", "Ga", "Ga", "N", "N", "Ga", "N", "N", "Ga", "Ni", "Ni", "As", "As", "As", "Ni", "Ni", "Ni", "As", "As", "As", "Ni", "Ni", "Ni", "As", "As", "As", "Ni", "Ni", "Ni", "As", "As", "As", "Ni", "Ni", "Ni", "As", "As", "As"], "cartesian_positions_angstrom": [[-1.462, 3.812, -14.268], [-1.529, 7.156, -14.246], [1.688, 5.489, -14.098], [-0.364, 8.958, -13.028], [-0.348, 1.951, -12.894], [-0.438, 5.484, -12.803], [-1.558, 3.595, -11.893], [-1.476, 7.347, -11.8], [1.588, 3.156, -10.115], [-1.595, 5.287, -10.102], [-1.595, 3.341, -10.021], [1.587, 5.038, -9.93], [-0.04, 0.65, -9.216], [0.031, 5.842, -9.197], [-0.037, 2.602, -9.214], [0.035, 7.797, -9.212], [0.004, 10.372, -7.328], [-0.002, 8.424, -7.358], [0.001, 3.228, -7.356], [-0.005, 5.177, -7.323], [-1.596, 5.834, -6.445], [1.595, 5.83, -6.44], [-1.594, 7.791, -6.436], [1.594, 7.789, -6.432], [1.595, 5.191, -4.588], [1.594, 3.236, -4.604], [-1.594, 5.193, -4.587], [-1.595, 3.238, -4.603], [0.0, 2.599, -3.682], [0.0, 0.642, -3.682], [0.0, 7.792, -3.682], [0.0, 5.836, -3.682], [0.0, 0.002, -1.841], [0.0, 8.433, -1.841], [0.0, 5.196, -1.841], [0.0, 3.239, -1.841], [1.594, 2.599, -0.92], [-1.594, 5.836, -0.92], [-1.594, 2.599, -0.92], [1.594, 5.836, -0.92], [-1.594, 5.196, 0.92], [-1.594, 3.239, 0.92], [1.594, 5.196, 0.92], [1.594, 3.239, 0.92], [0.0, 7.792, 1.841], [0.0, 5.836, 1.841], [0.0, 2.599, 1.841], [0.0, 0.642, 1.841], [0.0, 5.196, 3.682], [0.0, 3.239, 3.682], [0.0, 0.002, 3.682], [0.0, 8.433, 3.682], [-1.594, 2.597, 4.588], [1.594, 5.835, 4.603], [1.595, 2.598, 4.588], [-1.595, 5.837, 4.602], [-1.594, 5.199, 6.432], [1.595, 5.201, 6.435], [-1.594, 3.24, 6.44], [1.596, 3.244, 6.445], [0.005, 2.589, 7.324], [0.002, 5.836, 7.356], [-0.002, 0.64, 7.356], [-0.003, 7.785, 7.328], [-0.034, 5.213, 9.21], [-3.15, 5.212, 9.214], [-0.033, 3.258, 9.198], [0.039, 8.454, 9.214], [1.6, 7.65, 9.934], [-1.592, 5.954, 10.021], [1.6, 5.766, 10.115], [1.595, 2.706, 10.103], [1.481, 4.766, 11.8], [-1.616, 6.207, 11.892], [0.452, 2.9, 12.803], [0.358, 9.754, 12.884], [0.376, 6.378, 13.034], [-1.675, 2.915, 14.101], [1.536, 4.567, 14.24], [-1.715, 6.413, 14.267], [-0.554, 8.09, 15.491], [-0.593, 1.173, 15.429], [-0.587, 4.616, 15.401], [1.488, 4.672, 16.713], [-1.689, 2.876, 16.698], [-1.652, 6.328, 16.718], [0.402, 2.894, 17.923], [0.402, 6.36, 18.018], [-2.789, 4.62, 17.946], [1.509, 4.605, 19.215], [-1.666, 2.917, 19.223], [-1.705, 6.352, 19.216], [-0.577, 8.089, 20.452], [-0.578, 1.156, 20.471], [-0.579, 4.623, 20.505], [1.508, 4.628, 21.74], [-1.704, 2.847, 21.721], [-1.652, 6.391, 21.72], [0.416, 2.902, 22.995], [0.409, 6.345, 23.061], [-2.81, 4.625, 22.938]]}, "structure_relaxed_in_r2scan": {"lattice_angstrom": [[3.188, 5.194, 0.0], [-3.188, 5.194, 0.0], [-0.266, -0.856, 38.48]], "species": ["Ni", "Ni", "Ni", "As", "As", "As", "Ni", "Ni", "N", "Ga", "N", "Ga", "N", "N", "Ga", "Ga", "Ga", "N", "N", "Ga", "N", "N", "Ga", "Ga", "Ga", "N", "Ga", "N", "Ga", "N", "Ga", "N", "Ga", "N", "Ga", "N", "Ga", "N", "Ga", "N", "Ga", "N", "Ga", "N", "Ga", "N", "Ga", "N", "Ga", "N", "Ga", "N", "Ga", "N", "Ga", "N", "Ga", "Ga", "N", "N", "Ga", "N", "N", "Ga", "Ga", "Ga", "N", "N", "Ga", "N", "N", "Ga", "Ni", "Ni", "As", "As", "As", "Ni", "Ni", "Ni", "As", "As", "As", "Ni", "Ni", "Ni", "As", "As", "As", "Ni", "Ni", "Ni", "As", "As", "As", "Ni", "Ni", "Ni", "As", "As", "As"], "cartesian_positions_angstrom": [[-1.378, 3.818, -14.24], [-1.474, 7.146, -14.227], [1.726, 5.464, -14.125], [-0.33, 8.92, -13.06], [-0.312, 1.956, -12.928], [-0.383, 5.451, -12.771], [-1.555, 3.573, -11.872], [-1.459, 7.292, -11.774], [1.589, 3.178, -10.11], [-1.603, 5.313, -10.143], [-1.596, 3.367, -9.988], [1.57, 5.064, -9.961], [-0.049, 0.666, -9.207], [0.022, 5.863, -9.18], [-0.034, 2.619, -9.219], [0.03, 7.818, -9.215], [-0.004, 10.387, -7.346], [-0.006, 8.438, -7.342], [0.002, 3.24, -7.342], [-0.007, 5.19, -7.336], [-1.601, 5.841, -6.442], [1.591, 5.84, -6.431], [-1.596, 7.799, -6.438], [1.592, 7.798, -6.439], [1.594, 5.194, -4.596], [1.594, 3.239, -4.592], [-1.596, 5.195, -4.598], [-1.594, 3.242, -4.594], [0.0, 2.599, -3.682], [0.0, 0.642, -3.682], [0.0, 7.792, -3.682], [0.0, 5.836, -3.682], [0.0, 0.002, -1.841], [0.0, 8.433, -1.841], [0.0, 5.196, -1.841], [0.0, 3.239, -1.841], [1.594, 2.599, -0.92], [-1.594, 5.836, -0.92], [-1.594, 2.599, -0.92], [1.594, 5.836, -0.92], [-1.594, 5.196, 0.92], [-1.594, 3.239, 0.92], [1.594, 5.196, 0.92], [1.594, 3.239, 0.92], [0.0, 7.792, 1.841], [0.0, 5.836, 1.841], [0.0, 2.599, 1.841], [0.0, 0.642, 1.841], [0.0, 5.196, 3.682], [0.0, 3.239, 3.682], [0.0, 0.002, 3.682], [0.0, 8.433, 3.682], [-1.594, 2.598, 4.596], [1.595, 5.837, 4.592], [1.596, 2.599, 4.598], [-1.594, 5.84, 4.593], [-1.588, 5.204, 6.438], [1.6, 5.205, 6.437], [-1.588, 3.246, 6.43], [1.604, 3.247, 6.441], [0.011, 2.597, 7.336], [0.01, 5.845, 7.341], [0.002, 0.648, 7.342], [0.007, 7.794, 7.346], [-0.021, 5.228, 9.214], [-3.144, 5.225, 9.22], [-0.016, 3.272, 9.179], [0.056, 8.466, 9.205], [1.623, 7.671, 9.962], [-1.581, 5.974, 9.987], [1.608, 5.786, 10.108], [1.609, 2.726, 10.14], [1.478, 4.713, 11.773], [-1.599, 6.193, 11.871], [0.408, 2.867, 12.775], [0.341, 9.762, 12.901], [0.36, 6.338, 13.078], [-1.692, 2.907, 14.123], [1.501, 4.55, 14.221], [-1.789, 6.394, 14.24], [-0.59, 8.077, 15.476], [-0.635, 1.155, 15.435], [-0.613, 4.613, 15.395], [1.432, 4.678, 16.724], [-1.753, 2.836, 16.713], [-1.662, 6.318, 16.716], [0.374, 2.877, 17.91], [0.366, 6.341, 18.076], [-2.824, 4.61, 17.917], [1.498, 4.565, 19.246], [-1.682, 2.932, 19.231], [-1.747, 6.329, 19.237], [-0.587, 8.071, 20.485], [-0.59, 1.148, 20.496], [-0.597, 4.605, 20.547], [1.5, 4.642, 21.767], [-1.729, 2.81, 21.76], [-1.645, 6.374, 21.757], [0.399, 2.885, 23.008], [0.389, 6.345, 23.138], [-2.824, 4.613, 22.968]]}}], "notes_on_the_results": {"notes": ["the search could add or remove atoms at the chemical potentials given, as if from a reservoir, and the interface energy includes what that gained; had the two crystals been their only source, with pure elements left over, the same cells would give 1.67 J/m², or less if those elements reacted in turn"]}, "run_times": ["structure search with the learned potential PET-MAD (101 atoms): 724 s on 16 vCPUs (AMD EPYC).", "r²SCAN relaxation in our DFT code (101 atoms): 280 s on 16 vCPUs (AMD EPYC).", "r²SCAN single point in our DFT code (101 atoms): 393 s on 16 vCPUs (AMD EPYC)."]}